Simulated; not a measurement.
{"formula": "CsSnBO3", "space_group": "P2_13", "property": "band gap under pressure", "method": {"name": "r²SCAN, from cells of slightly less and more volume with the shape and atoms relaxed, at 0 K", "program": "dft", "known_error": "In our tests of r²SCAN on nine mostly stiff crystals without moments, the gap's dE/d ln V was on average 1.0 eV from the measured one and its dE/dP 7 meV per GPa, though a soft crystal's error per GPa can be many times that."}, "notes": ["The slopes leave out spin–orbit coupling, which can change them.", "The remaining notes are on the crystal's structure and ground state.", "The gap in r²SCAN is typically 20 to 30% too narrow, by our tests."], "caution": "Some of these results are doubtful; see the notes after them.", "structure": {"cell": {"a": 7.98}, "sites": [["Cs", "4a", 0.3153, 0.3153, 0.3153], ["Sn", "4a", 0.7003, 0.7003, 0.7003], ["B", "4a", 0.0728, 0.0728, 0.0728], ["O", "12b", 0.0219, 0.7114, 0.4679]], "relaxed_in": "r²SCAN", "starting_structure": "a guess, made by putting other elements into another crystal's structure, and relaxing or resizing it with learned potentials"}, "values": {"gap_slope_with_pressure_meV_per_GPa": 18.7, "gap_slope_with_log_volume_eV": -0.44, "least_direct_gap_slope_with_log_volume_eV": null, "hydrostatic_bulk_modulus_GPa": 23.7}, "ground_state": {"method": "r²SCAN", "program": "dft", "energy_above_hull_meV_per_atom": 0, "band_gap_eV": 3.78, "band_gap_with_spin_orbit_eV": 3.74, "magnetic_order": "none"}, "notes_on_the_results": {"notes": ["With 2% less and more volume (steps of 0.02 in ln V), and the shape and atoms relaxed, the pressure changes by +0.48 and −0.47 GPa, which is a bulk modulus of 23.7 GPa.", "The r²SCAN gap changes by +8 meV when squeezed and by −10 meV when stretched, so dE/d ln V is −0.44 eV and dE/dP is 18.7 meV per GPa.", "The least direct gap changes by +10 meV when squeezed and by −26 meV when stretched. Those make no single slope. The squeezed side alone gives a dE/d ln V of −0.48 eV and the stretched side −1.30, and neither counts as a result.", "A slope of under 1 eV in the volume is within the method's error, so even its sign is unsure."]}, "run_times": {"this_property": ["r²SCAN relaxation in a fixed cell, 3 runs (24 atoms, 5×5×5 k-mesh): from 17 s (4 steps) to 30 s (6 steps) on 16 vCPUs (Intel Xeon), summing to 74 s.", "r²SCAN single point with band energies, 3 runs (24 atoms, 3×3×3 k-mesh, bands at 23 k-points): 10 to 19 s each on 16 vCPUs (Intel Xeon), summing to 41 s.", "Together these used 31 vCPU-minutes."]}}